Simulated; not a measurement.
{"formula": "ZrAuSn2", "space_group": "P4/nmm", "property": "relaxed structure and formation energy", "method": {"name": "r²SCAN", "program": "dft", "known_error": "On alloys and other crystals with few anions or none in our tests, it missed measured formation enthalpies by 0.05 eV per atom and volumes by 1.5% on average. Its competing phases and elements may have used any of our builds. Put on one zero, their energies agreed within 0.13 meV per atom in nine of ten, but about one magnetic run in fifty ended in another state."}, "notes": ["A learned potential took the relaxation's first steps, and DFT finished it. No distortion of lower symmetry was looked for, except any that an order of spins or orbitals brings, so the crystal may be unstable against one.", "The values with spin–orbit coupling rest on a further run, with no atom moved. All the others leave it out.", "The hull is built from a list of measured and predicted phases of these elements, in the same method. Most of those were relaxed by a learned potential and then loosely by DFT, which in a few left the potential's cell as it was.", "In our tests the cohesive energies of 22 transition metals missed by 0.4 eV per atom on average, and a compound carries its elements' errors in proportion.", "The states at the Fermi level are averaged over about 0.1 eV.", "A label such as Sn1 counts that element's sites, in the structure's order.", "The formation energy is relative to ω-Zr (lower in r²SCAN than its usual form), fcc Au and grey Sn.", "Our list of phases has no other structure of this formula, so none was compared.", "r²SCAN puts grey tin, the reference for Sn, about 0.1 eV per atom too far below white tin, the metal (against the real difference in Mehl et al., arXiv:2010.07168). So a metal's formation energy can be about 0.1 eV too high for each Sn atom, as our fit to measured intermetallics also finds, with a wide scatter. That changes its energy above the hull only where elemental Sn is a competing phase."], "structure": {"origin_choice": 2, "cell": {"a": 4.225, "c": 9.636}, "sites": [["Zr", "2c", 0.25, 0.25, 0.2593], ["Au", "2a", 0.75, 0.25, 0], ["Sn", "2b", 0.75, 0.25, 0.5], ["Sn", "2c", 0.25, 0.25, 0.8023]], "relaxed_in": "r²SCAN", "before_relaxation": {"source": "a calculated one from the Open Quantum Materials Database", "space_group": "P4/nmm", "origin_choice": 2, "cell": {"a": 4.254, "c": 9.608}, "sites": [["Zr", "2c", 0.25, 0.25, 0.2589], ["Au", "2a", 0.75, 0.25, 0], ["Sn", "2b", 0.75, 0.25, 0.5], ["Sn", "2c", 0.25, 0.25, 0.7978]]}}, "values": {"formation_energy_eV_per_atom": -0.376, "energy_above_hull_meV_per_atom": 59, "cohesive_energy_eV_per_atom": 4.28, "band_gap_eV": 0.0, "states_at_fermi_level_per_eV_per_atom": 0.46, "unenhanced_sommerfeld_coefficient_mJ_per_K2_per_mol_of_atoms": 1.09, "density_g_per_cm3": 10.15, "volume_Å3_per_atom": 21.5, "magnetic_order": "none", "formation_energy_with_spin_orbit_eV_per_atom": -0.379, "band_gap_with_spin_orbit_eV": 0.0, "states_at_fermi_level_with_spin_orbit_per_eV_per_atom": 0.47, "dimensions_of_bonding": 3, "is_polar": false, "nearest_neighbours_Å": {"Au–Sn": 2.84, "Sn–Sn": 2.99, "Zr–Sn": 3.05}, "neighbours": {"Zr": "8 Sn (4 at 3.05 and 4 at 3.14 Å) and 4 Au at 3.27 Å [distorted cuboctahedron]", "Au": "4 Sn at 2.84 Å, 4 Au at 2.99 Å and 4 Zr at 3.27 Å [cuboctahedron]", "Sn1": "8 Sn (4 at 2.99 and 4 at 3.60 Å) and 4 Zr at 3.14 Å [distorted cuboctahedron]", "Sn2": "4 Au at 2.84 Å, 4 Zr at 3.05 Å and 4 Sn at 3.60 Å [cuboctahedron]"}, "lowest_mixture_of_other_formulas": [{"formula": "Zr3Au4Sn4", "space_group": "I-42m", "share_of_atoms": 0.688, "formation_energy_eV_per_atom": -0.515, "structure_is_from": "OQMD"}, {"formula": "ZrSn2", "space_group": "Fddd", "share_of_atoms": 0.188, "formation_energy_eV_per_atom": -0.434, "structure_is_from": "the Materials Project"}, {"formula": "Sn", "share_of_atoms": 0.125}], "energy_above_that_mixture_meV_per_atom": 59}, "notes_on_the_results": {"notes": ["No lower state came from starting with parallel or opposed spins."]}, "run_times": {"relaxation_and_ground_state": ["The learned potential PET-MAD, first guess at the structure, which DFT may not use (8 atoms): 14 s on 4 vCPUs (Intel Xeon).", "r²SCAN single point, 10 runs: from 7 s (8 atoms, 216 k-points, light settings) to 31 s (16 atoms, 98 k-points, spin-polarised, light settings) on 4 vCPUs (AMD EPYC), summing to 2.3 min.", "r²SCAN single point, 2 runs (16 atoms, 108 k-points, spin-polarised, light settings): 16 to 18 s each on 16 vCPUs (AMD EPYC).", "r²SCAN relaxation (8 atoms, 256 k-points, 5 steps): 18 s on 4 vCPUs (AMD EPYC).", "r²SCAN single point with band energies (8 atoms, 256 k-points, bands at 144 k-points): 9 s on 16 vCPUs (AMD EPYC).", "r²SCAN single point with density of states (8 atoms, 147 k-points, 1,176-point k-mesh for the density of states): 13 s on 4 vCPUs (AMD EPYC).", "r²SCAN+SOC single point with density of states (8 atoms, 147 k-points, 1,176-point k-mesh for the density of states): 22 s on 16 vCPUs (AMD EPYC).", "Together these used 30 vCPU-minutes."]}}